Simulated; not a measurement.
{"layers_of": "CH2CHCH2", "formula": "C3H5", "series": "Only the coverage changes.", "face": "CoAl(110)", "about": "Part of a network of reactions for the thermal atomic layer deposition of CoAl on itself. The slab was cut from the crystal at rev-vdW-DF2's lattice (a = 2.839 Å), and is 6.2 Å thick, with its lowest 50% of atoms held and Al and Co outermost. It's the face that NiAl and RhAl have lowest in rev-vdW-DF2, and its surface energy is 5% above that of CoAl's own lowest, (210), at the middle of the film's range of chemical potentials. In rev-vdW-DF2's tests of this slab with Cl, CO and an adatom, a finer k-mesh than the energies' moved an energy of adsorption by up to 0.02 eV (0.8%), a wider cell (where the site was the same) by 0.006 eV (0.3%), and more held layers by 0.04 eV (1.9%), where the percentages are of those energies' mean size. The clean slab has no moment in rev-vdW-DF2, but r²SCAN+rVV10 has a magnetic state that is 41 meV an atom lower, which isn't used.", "method": "Plane-wave PAW DFT in our DFT code. rev-vdW-DF2 made the structures and vibrations, from starts that learned potentials proposed, and r²SCAN+rVV10, optB88-vdW and RPBE are single points on those structures. optB88-vdW is close kin to rev-vdW-DF2, so their agreement shows little. RPBE has no dispersion, so it binds large fragments too weakly, to the slab and to each other. A star marks what is adsorbed. Energies are electronic, with no zero-point energy unless they say so. PET-MAD ran with D3 dispersion. The slab is Al32Co32, with its lowest 32 atoms held, in a cell of 0.91 nm² by 25 Å, with a dipole correction. Its k-mesh is 2×2 shifted for structures and 3×3 shifted for energies, which are extrapolated from a Gaussian smearing of 0.2 eV. Each energy had a search for lower electronic states. rev-vdW-DF2's also tested for a magnet, and the other methods have spin only where it found one. Each layer is the lowest that was found with every copy whole and touching the slab, and with no atom of the slab over about 1.8 Å from its site. It has to repeat with the cell, so an order that doesn't fit is missed. Copies may not come within bonding distance, of about 1.25 single bonds, except by metal, Si or B atoms, or as bare P. Nothing here tests a layer against breaking up, or against a compound of the film.", "known_errors": ["Against 9 binding energies of H, O and small molecules on Ru, Rh and Ir, derived from measurements, the mean absolute error was 0.33 eV (29% of the mean size) in rev-vdW-DF2, 0.49 (43%) in r²SCAN+rVV10, 0.33 (29%) in optB88-vdW and 0.29 (25%) in RPBE. In rev-vdW-DF2, all of them were too strong. RPBE's error is mostly that of NH₃ and two alkanes, which it binds too weakly or not at all. In rev-vdW-DF2, 7 differences between them of over 0.2 eV (0.61 on average) were 25% off, and 100% had the right sign. So rev-vdW-DF2 missed our pass mark (0.2 eV and 25%, with differences under 50% off and 85% right in sign). Trends between faces are barely tested. No measured case had a halogen, a precursor or a large ligand, or was on Mo or a compound.", "Against the 7 densest layers seen in vacuum on Ru and Rh, the mean absolute error was 0.10 of a layer (17% of the mean size) in rev-vdW-DF2, 0.14 (23%) in r²SCAN+rVV10, 0.10 (17%) in optB88-vdW and 0.08 (14%) in RPBE. Ours end where one more molecule binds by under 30 kT, partly at assumed temperatures, and Cl's and Br's were 56% and 31% too dense in rev-vdW-DF2, though slow sticking may limit the measured ones. Against 2 measured falls of binding with coverage on Ru, the mean absolute error was 0.18 eV (41% of the mean size) in rev-vdW-DF2, 0.15 (34%) in r²SCAN+rVV10, 0.18 (40%) in optB88-vdW and 0.07 (16%) in RPBE. So rev-vdW-DF2 met our pass mark (20% in the layers, and 0.2 eV and 50% in the falls). No measured case was of a large ligand, or on Mo or a compound.", "For 42 random fragments and faces, a search twice as long from another seed differed by 0.010 eV a copy on average over 216 counts (4% of their mean change with coverage), and 0.24 at worst, where no atom of the slab had moved by over 0.8 Å. Where one had, it was 0.037 eV a copy on average over 69 counts (11% of their mean change with coverage), and 0.23 at worst.", "In 54 random cases with no spin in the narrower cells, VASP's r²SCAN+rVV10 gave the changes in a copy's mean energy with coverage within 0.011 eV of this program's on average (2.4% of their mean size), and 0.05 eV at worst."], "search": "At each count the learned potential PET-MAD began 80 to 96 relaxations, of ordered and random arrangements and of changes to the lowest. Another learned potential also ranked the lowest, with short anneals. DFT relaxed up to 5 of each count, and a lower one may exist.", "reaction": "3 CH4(g) → CH2CHCH2* + 3.5 H2(g)", "how_to_read": "A further copy's energy is the mean for those added since the row before. Structures have z from the clean slab's highest atom, and leave out H. Distances between copies leave out H.", "clean_face_in_rev-vdW-DF2": {"sides_Å": [[9.83, 0.0], [-3.28, 9.27]], "repeats_of_its_smallest_cell": 8, "work_function_eV": 5.0, "highest_atoms_Å": "Al 4.92 6.95 -2.12; Al 0.00 6.95 -2.12; Al 3.28 4.64 -2.12; Al 6.56 2.32 -2.12; Al -1.64 4.64 -2.12; Al 1.64 2.32 -2.12; Al 1.64 9.27 -2.12; Al -3.28 9.27 -2.12; Co 5.74 4.64 -2.14; Co 0.82 4.64 -2.14; Co 4.10 2.32 -2.14; Co 4.10 9.27 -2.14; Co -0.82 2.32 -2.14; Co -0.82 9.27 -2.14; Co 2.46 6.95 -2.14; Co -2.46 6.95 -2.14; Al 6.56 5.80 0.00; Al 1.64 5.79 0.00; Al 4.92 3.48 0.00; Al 8.19 1.16 0.00; Al 0.00 3.48 0.00; Al 3.28 1.16 0.00; Al 3.28 8.11 0.00; Al -1.64 8.11 0.00; Co 4.10 5.80 -0.20; Co -0.82 5.80 -0.20; Co 2.46 3.48 -0.20; Co 5.74 1.16 -0.20; Co 7.37 3.48 -0.20; Co 0.82 1.16 -0.20; Co 0.82 8.11 -0.20; Co 5.73 8.11 -0.20"}, "layers": [{"copies": 1, "per_nm²": 1.1, "each_further_copy_eV": {"rev-vdW-DF2": 1.96, "r²SCAN+rVV10": 2.15, "optB88-vdW": 2.03, "RPBE": 3.09, "range": "1.13 eV, 49% of their mean size (0.19 eV without RPBE)", "signs": "agree"}, "in_rev-vdW-DF2": {"copies_by_their_bonds": {"C to 1 Co (×3)": 1}, "bonds_to_the_slab_Å": {"C–Co": "2.03 to 2.22"}, "mean_bader_charge_e": -0.5, "work_function_eV": 4.52, "largest_move_of_a_slab_atom_Å": 0.19, "structure_Å": "C 2.08 3.27 1.93; C 1.82 1.83 1.87; C 0.52 1.23 2.00"}}, {"copies": 2, "per_nm²": 2.2, "each_further_copy_eV": {"rev-vdW-DF2": 1.94, "r²SCAN+rVV10": 2.12, "optB88-vdW": 2.0, "RPBE": 3.21, "range": "1.27 eV, 55% of their mean size (0.18 eV without RPBE)", "signs": "agree"}, "mean_of_all_copies_eV": {"rev-vdW-DF2": 1.95, "r²SCAN+rVV10": 2.13, "optB88-vdW": 2.02, "RPBE": 3.15}, "in_rev-vdW-DF2": {"copies_by_their_bonds": {"C to 1 Co (×3)": 2}, "bonds_to_the_slab_Å": {"C–Co": "2.02 to 2.19"}, "to_the_nearest_other_copy_Å": "3.68", "mean_bader_charge_e": -0.55, "work_function_eV": 4.2, "largest_move_of_a_slab_atom_Å": 0.18, "structure_Å": "C -0.38 -0.93 1.90; C -0.17 0.52 1.83; C 1.12 1.14 1.98; C -2.04 3.70 1.90; C -1.83 5.15 1.83; C -0.54 5.77 1.98"}}, {"copies": 3, "per_nm²": 3.3, "each_further_copy_eV": {"rev-vdW-DF2": 2.12, "r²SCAN+rVV10": 2.29, "optB88-vdW": 2.17, "RPBE": 3.55, "range": "1.43 eV, 56% of their mean size (0.17 eV without RPBE)", "signs": "agree"}, "mean_of_all_copies_eV": {"rev-vdW-DF2": 2.01, "r²SCAN+rVV10": 2.18, "optB88-vdW": 2.07, "RPBE": 3.28}, "in_rev-vdW-DF2": {"copies_by_their_bonds": {"C to 1 Co (×3)": 2, "C to 1 Al and 1 Co; C to 1 Co (×2)": 1}, "bonds_to_the_slab_Å": {"C–Al": "2.53", "C–Co": "2.01 to 2.19"}, "to_the_nearest_other_copy_Å": "3.26 to 3.47", "mean_bader_charge_e": -0.56, "work_function_eV": 4.0, "largest_move_of_a_slab_atom_Å": 0.22, "structure_Å": "C 7.13 3.46 1.98; C 8.41 4.10 1.81; C 8.60 5.56 1.89; C 7.19 10.14 1.90; C 6.76 8.75 1.85; C 5.38 8.37 1.98; C 3.99 5.43 1.91; C 3.45 4.07 1.89; C 2.04 3.84 1.97"}}, {"copies": 4, "per_nm²": 4.4, "each_further_copy_eV": {"rev-vdW-DF2": 2.17, "r²SCAN+rVV10": 2.28, "optB88-vdW": 2.21, "RPBE": 3.59, "range": "1.42 eV, 55% of their mean size (0.11 eV without RPBE)", "signs": "agree"}, "mean_of_all_copies_eV": {"rev-vdW-DF2": 2.05, "r²SCAN+rVV10": 2.21, "optB88-vdW": 2.1, "RPBE": 3.36}, "in_rev-vdW-DF2": {"copies_by_their_bonds": {"C to 1 Co (×3)": 4}, "bonds_to_the_slab_Å": {"C–Co": "2.01 to 2.17"}, "to_the_nearest_other_copy_Å": "3.23", "mean_bader_charge_e": -0.58, "work_function_eV": 3.82, "moment_of_the_cell_μB": 0.01, "largest_move_of_a_slab_atom_Å": 0.2, "structure_Å": "C 5.34 8.40 1.96; C 5.51 6.99 1.85; C 4.34 6.10 1.87; C 2.14 3.74 1.97; C 2.22 2.32 1.84; C 1.02 1.49 1.87; C -0.57 6.10 1.87; C 0.59 6.99 1.85; C 0.43 8.40 1.96; C 7.06 3.74 1.97; C 7.14 2.32 1.84; C 5.93 1.49 1.87"}}, {"copies": 5, "per_nm²": 5.5, "each_further_copy_eV": {"rev-vdW-DF2": 5.31, "r²SCAN+rVV10": 5.45, "optB88-vdW": 5.31, "RPBE": 6.8, "range": "1.49 eV, 26% of their mean size (0.14 eV without RPBE)", "signs": "agree"}, "mean_of_all_copies_eV": {"rev-vdW-DF2": 2.7, "r²SCAN+rVV10": 2.86, "optB88-vdW": 2.74, "RPBE": 4.05}, "in_rev-vdW-DF2": {"copies_by_their_bonds": {"C to 1 Al and 1 Co; C to 1 Co (×2)": 2, "C to 1 Co (×3)": 1, "C to 1 Al and 1 Co; C to 1 Co (×2); H to 1 Al": 1, "C to 1 Al and 1 Co; H to 1 Al": 1}, "bonds_to_the_slab_Å": {"C–Al": "2.16 to 2.55", "C–Co": "2.00 to 2.32", "H–Al": "1.96 to 2.02"}, "to_the_nearest_other_copy_Å": "2.84 to 3.12", "mean_bader_charge_e": -0.65, "work_function_eV": 3.72, "moment_of_the_cell_μB": 0.03, "largest_move_of_a_slab_atom_Å": 0.32, "structure_Å": "C 0.09 8.45 1.79; C 0.48 7.07 1.79; C -0.60 6.06 1.82; C 6.07 8.06 1.96; C 5.68 6.71 1.70; C 4.41 6.02 1.90; C 5.46 2.59 1.70; C 6.66 3.46 1.84; C 7.99 2.97 1.85; C 1.04 1.51 1.84; C 2.23 2.36 1.81; C 2.10 3.78 1.94; C 2.77 10.00 4.30; C 2.60 9.12 3.29; C 3.20 9.22 1.94"}}, {"copies": 6, "per_nm²": 6.6, "each_further_copy_eV": {"rev-vdW-DF2": 4.61, "r²SCAN+rVV10": 5.22, "optB88-vdW": 4.27, "RPBE": 5.43, "range": "1.16 eV, 24% of their mean size (0.95 eV without RPBE)", "signs": "agree"}, "mean_of_all_copies_eV": {"rev-vdW-DF2": 3.02, "r²SCAN+rVV10": 3.25, "optB88-vdW": 3.0, "RPBE": 4.28}, "in_rev-vdW-DF2": {"copies_by_their_bonds": {"C to 1 Co": 4, "C to 1 Al and 1 Co (×2); C to 1 Co": 1, "C to 1 Al and 1 Co (×2); C to 1 Co; H to 1 Co": 1}, "bonds_to_the_slab_Å": {"C–Al": "2.20 to 2.40", "C–Co": "2.00 to 2.13", "H–Co": "1.81"}, "to_the_nearest_other_copy_Å": "3.01 to 3.31", "mean_bader_charge_e": -0.52, "work_function_eV": 4.21, "largest_move_of_a_slab_atom_Å": 0.24, "structure_Å": "C 6.01 8.14 2.05; C 6.41 9.15 3.02; C 7.35 9.04 3.98; C 4.65 0.19 3.98; C 5.36 0.94 3.12; C 6.12 0.47 1.94; C 2.66 5.66 4.14; C 3.31 6.24 3.11; C 4.16 5.58 2.11; C 0.10 5.53 1.70; C -0.81 6.63 1.79; C -0.30 7.99 1.59; C 7.03 3.84 2.05; C 7.81 3.23 3.13; C 8.45 3.86 4.14; C 3.24 2.48 1.64; C 2.00 3.15 1.86; C 0.81 2.40 1.52"}}], "denser_layers": "With 7 copies PET-MAD's relaxations left no such layer: two copies came within bonding distance (27 starts); a copy rose out of contact with the slab (5 starts). DFT didn't try that count. So the last row is where the search ended, and a real layer may saturate before or after it.", "unevenness": "In rev-vdW-DF2 these counts lie above patches of a thinner and a denser layer: 5 (0.35 eV a cell). Either the copies gather into islands, or the cell or the search missed a lower arrangement.", "whether_the_methods_agree_on_further_copies": {"margin_eV": 0.05, "on_each_member's_sign": {"agree": 6, "disagree": 0}, "on_each_pair's_order": {"agree": 13, "disagree": 0, "too_close_to_tell": 2}}, "notes_on_the_results": {"doubts": ["The layer of 4 has a moment, but r²SCAN+rVV10 would make the whole slab a magnet. So that method ran without spin, and its energy includes rev-vdW-DF2's change with spin, of -0.01 eV.", "The layer of 5 has a moment, but r²SCAN+rVV10 would make the whole slab a magnet. So that method ran without spin, and its energy includes rev-vdW-DF2's change with spin, of -0.01 eV."]}, "run_times": ["a search for a fragment's layers with the learned potential PET-MAD (128 atoms): 2,204 s on 16 vCPUs (AMD EPYC).", "anneals by molecular dynamics, and relaxations with a learned potential, and not DFT, 6 runs (72 to 112 atoms): 83 to 141 s each on one shared H100.", "relaxations with a learned potential, and not DFT, 6 runs (72 to 112 atoms): 1 to 2 s each on one shared H100.", "rev-vdW-DF2 relaxation of a slab in our DFT code, 27 runs (64 to 112 atoms): 17 to 225 s each on 16 vCPUs (AMD EPYC).", "rev-vdW-DF2 single point on a slab in our DFT code, with a search for lower electronic states, 10 runs (64 to 112 atoms): 11 to 1,190 s each on 16 vCPUs (AMD EPYC).", "r²SCAN+rVV10 single point on a slab in our DFT code, with a search for lower electronic states, 7 runs (64 to 112 atoms): 66 to 203 s each on 16 vCPUs (AMD EPYC).", "optB88-vdW single point on a slab in our DFT code, with a search for lower electronic states, 6 runs (64 to 112 atoms): 23 to 343 s each on 16 vCPUs (AMD EPYC).", "RPBE single point on a slab in our DFT code, with a search for lower electronic states, 6 runs (64 to 112 atoms): 18 to 186 s each on 16 vCPUs (AMD EPYC).", "optB88-vdW single point on a slab in our DFT code, with a search for lower electronic states (104 atoms): 216 s on 32 vCPUs (Intel Xeon).", "RPBE single point on a slab in our DFT code, with a search for lower electronic states (104 atoms): 134 s on 32 vCPUs (AMD EPYC)."]}